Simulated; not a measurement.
{"formula": "BaZnP14", "space_group": "Pnma", "property": "orbital make-up of the electronic states", "method": {"name": "r²SCAN, with Löwdin's projections of the states", "program": "our DFT code", "known_error": "In our tests on 61 crystals, our DFT code and VASP agreed within 0.05 eV on a centre and 1 point on a share nine times in ten, but another choice of orbitals often changes a share by 10 to 60% of itself, and typically moves a centre by 0.1 eV, or by 0.3 for an early metal's d and 0.7 for a metal's p."}, "notes": ["Our DFT code projects the states on free atoms' orbitals, made orthogonal by Löwdin's method, and our own script averages over energy, so counts and shares are approximate.", "A shell's centre is the mean energy of the middle 80% of its filled states, over all its element's atoms, and its marks are the means around their 10% and 90% points. Its count includes its share of the bonds, so a formally empty shell has one too.", "In our tests against measurement (in arXiv:1505.05245 and arXiv:2007.11150), r²SCAN put the d states of Zn and Cd 1.6 to 3.2 eV too high.", "Energies are from the valence-band top, and states are counted down to −17 eV. A shell may have gaps between its marks, so its centre is a mean and needn't be a level. Weight in a distant band can pull a mark far out, and the centre too.", "The shares of the highest filled and the lowest empty state are means over any states that are degenerate with them. Those within 0.3 eV can differ, since a flatter band nearby can outweigh that state.", "The rest of the states lies in shells that aren't named, such as most elements' outer s, or in no orbital, as between the atoms. Most metals' empty p shells aren't projected on, so their neighbours' counts and shares take in part of that weight.", "The empty d shell of Ba is projected on for the shares, and not for the counts.", "The d shell of Ba is wide enough to take in part of the neighbours' states, so its weight in the filled states can be too high.", "These states are calculated without spin–orbit coupling, which would split Ba 5p.", "The remaining notes are on the crystal's structure and ground state.", "The gap in r²SCAN is typically 20 to 30% too narrow, by our tests."], "values": {"filled_shells": {"Ba 5p": {"electrons_per_atom": 6.0, "centre_eV": -12.93, "lower_mark_eV": -13.4, "upper_mark_eV": -12.2}, "Zn 3d": {"electrons_per_atom": 10.0, "centre_eV": -6.8, "lower_mark_eV": -7.1, "upper_mark_eV": -6.4}, "P 3p": {"electrons_per_atom": 3.5, "centre_eV": -3.91, "lower_mark_eV": -10.0, "upper_mark_eV": -1.0}}, "shares_within_0.3_eV_of_the_valence_band_top_percent": {"P 3p": 81, "Ba 5d": 6, "the rest": 13}, "shares_within_0.3_eV_of_the_conduction_band_bottom_percent": {"P 3p": 66, "Ba 5d": 6, "the rest": 27}, "shares_of_the_highest_filled_state_percent": {"P 3p": 81, "Ba 5d": 6, "the rest": 13}, "shares_of_the_lowest_empty_state_percent": {"P 3p": 65, "Ba 5d": 8, "the rest": 27}}, "structure": {"cell": {"a": 12.917, "b": 9.882, "c": 10.828}, "sites": [["Ba", "4c", 0.206, 0.25, 0.056], ["Zn", "4c", 0.3248, 0.25, 0.4938], ["P", "4c", 0.0636, 0.25, 0.7225], ["P", "4c", 0.1797, 0.25, 0.3519], ["P", "4c", 0.4218, 0.25, 0.8932], ["P", "4c", 0.4707, 0.25, 0.3487], ["P", "8d", 0.033, 0.0782, 0.8493], ["P", "8d", 0.0651, 0.5873, 0.7158], ["P", "8d", 0.0786, 0.0804, 0.4111], ["P", "8d", 0.1344, 0.5593, 0.1259], ["P", "8d", 0.1719, 0.5802, 0.3211]], "relaxed_in": "r²SCAN", "starting_structure": "a guess, made by putting other elements into another crystal's structure, and relaxing or resizing it with learned potentials"}, "ground_state": {"method": "r²SCAN", "program": "our DFT code", "energy_above_hull_meV_per_atom": 0, "magnetic_order": "none"}, "notes_on_the_results": {"notes": ["The highest energy at which Ba 5p holds most of the states is −12.75 eV, with no empty range between that and the next filled states."]}, "run_times": {"this_property": ["Our DFT code, r²SCAN single point with density of states, 2 runs (64 atoms, 3×3×3 k-mesh, 150-point k-mesh for the density of states): 3.4 to 3.6 min each on 16 vCPUs (AMD EPYC).", "Of these, the runs added for the analysis of the shells (methods run: r²SCAN) used 55 vCPU-minutes.", "Of these, the runs added for the analysis of the band edges (methods run: r²SCAN) used 57 vCPU-minutes.", "A calculation may also rest on runs that weren't added for it."]}}